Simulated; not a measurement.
{"material": "amorphous ZrO₂ on Ge₇Sn", "family": "amorphous insulators on silicon, germanium and other cubic channels", "design": {"channel": "Ge7Sn", "host": "Zr", "guest": null, "share": 0.1, "nitrogen": 0}, "what": "band alignment of amorphous ZrO₂ and Ge₇Sn(001), as the mean of 10 stacks", "method": "A stack is periodic, with two abrupt interfaces on Ge₇Sn(001), and has no native oxide, interlayer, hydrogen or fixed charge. The insulator has just enough extra anions to take the electrons of the faces' cut bonds. The channel is an unstrained, ordered cell of eight atoms, and not a random alloy. The insulator was melted and quenched between the faces by the learned potential PET-MAD, with every mass set to 25 u, under restraints that keep the channel whole, its back bonds free of anions, the anions apart and the film unpolarised. Then r²SCAN relaxed it for up to about eight steps at one k-point, with the channel's inner planes held, and lined up the two sides by the potentials at their atoms. The insulator's edges are medians over 6 cells of the glass alone, which PET-MAD quenched and r²SCAN relaxed. They are from PBE0 with 1/ε∞ of exact exchange, in one snapshot of PET-MAD's zero-point and 300 K vibrations. The channel's edges are HSE06's at r²SCAN's lattice, with the valence edge raised as spin–orbit coupling raises r²SCAN's. The code is our DFT code, but for the channel's lattice and spin–orbit shift and the glass's ε∞, which are VASP's. The optical permittivity is from r²SCAN in VASP.", "check_against_measurements": {"summary": "This method failed its check, against internal photoemission from one group on 12 channels and photoemission from seven groups on silicon. Between channels, a change in the insulator's conduction edge over the channel's valence edge was 0.68 eV off (root mean square), where 0.5 was allowed and predicting no change gives 0.70. A change of insulator was 0.69 eV off for electrons, against 0.64, and 0.87 for holes, against 0.92. Without silica, both were about twice as far off as predicting no change. Against internal photoemission, the conduction edges of insulators other than silica lay 0.5 eV too low on silicon, on average, and 0.5 eV too high on germanium. Barriers for holes were 0.7 eV too high on average, and Al₂O₃'s and HfO₂'s on silicon 0.9 to 2.3 eV too high. Nine of the alloy channels weren't compared, SiGe among them. The channel's gap, which the barrier for electrons subtracts, is unchecked, as are the density, the permittivity and the bonds.", "properties": {}}, "caveats": ["The potential feels no long-range field, and it sets where the ions near the interface end up, and so the interface's dipole. Melting eight pairs again in r²SCAN moved their mean barriers by up to 0.7 eV, and the standard errors leave that out.", "A stack has a gap if r²SCAN gives it over 0.3 eV at its one k-point. The others are averaged in, and the mean is unsound if they are the majority.", "By our own rule, a cell is partly crystallised if its cations' strongest Bragg peak is over half a perfect crystal's. Glassy ones have 0.15 to 0.4 of it, and some lie between.", "The hybrid's gaps of these glasses can miss those of real films by about 2 eV either way. Silica's is 9.9 eV against a measured 8.9 (Afanas'ev and Stesmans, 2000)."], "caution": "Some of these results are doubtful; see the notes after them.", "percent_of_stacks_with_a_gap": 90.0, "channel_gap_ev": 0.019, "values": {"electron_barrier_ev": 2.315, "hole_barrier_ev": 3.113, "insulator_gap_ev": 5.448, "density_g_cm3": 5.262, "optical_permittivity": 4.525}, "standard_errors_of_sampling": {"electron_barrier_ev": 0.064, "hole_barrier_ev": 0.061, "insulator_gap_ev": 0.046, "density_g_cm3": 0.034, "optical_permittivity": 0.04}, "standard_deviation_between_stacks_ev": 0.173, "with_the_glass_edges_from": {"r2scan": {"electron_barrier_ev": 1.889, "hole_barrier_ev": 2.352}, "hse06": {"electron_barrier_ev": 2.25, "hole_barrier_ev": 3.063}, "dielectric_dependent_pbe0_at_rest": {"electron_barrier_ev": 2.528, "hole_barrier_ev": 3.293}}, "partly_crystallised_but_counted_with_the_rest": {"stacks": "0 of 10", "cells_of_the_glass": "0 of 6"}, "definitions": "The barrier for holes is the channel's valence edge less the insulator's, and that for electrons is the insulator's conduction edge less the channel's. By our own rule, the glass's valence edge passes over one filled level for every 20 anions, which in oxides usually puts it 0.2 to 0.7 eV under the highest, and with nitrogen can put it further. Its conduction edge passes over up to as many empty levels that are spread over fewer than ten atoms.", "notes_on_the_results": {"caveats": ["The channel has next to no gap in this calculation, and any that the real one has would lower the barrier for electrons."]}, "run_times": ["r²SCAN and HSE06 on the channel's crystal in our DFT code (8 atoms): 55 s on 16 vCPUs (Intel Xeon).", "melt, quench and vibrations of the glass with PET-MAD, 6 runs (99 atoms): 888 to 1,535 s each on 4 vCPUs (AMD EPYC, Intel Xeon).", "r²SCAN relaxation of the glass in our DFT code, 6 runs (99 atoms): 70 to 394 s each on 16 vCPUs (AMD EPYC, Intel Xeon).", "levels of the glass in our DFT code, once with HSE06 and twice with dielectric-dependent PBE0, 6 runs (99 atoms): 195 to 486 s each on 16 vCPUs (AMD EPYC, Intel Xeon).", "melt and quench of the insulator on the channel with PET-MAD, 10 runs (233 atoms): 625 to 1,670 s each on 16 vCPUs (AMD EPYC, Intel Xeon).", "r²SCAN relaxation of the stack in our DFT code, 10 runs (233 atoms): 203 to 635 s each on 16 vCPUs (AMD EPYC, Intel Xeon)."]}